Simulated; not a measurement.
{"formula": "Bi25FeO40", "space_group": "P23", "property": "effective masses", "method": {"name": "r²SCAN+U without spin–orbit coupling or phonons, as the bare bands' conductivity masses, averaged over each edge's carriers at 300 K", "program": "The DFT code and BoltzTraP2 26.3.1"}, "notes": ["The distance to the next band is the least at one k-point, among the states within 0.1 eV of the edge.", "A density-of-states mass is that of one band with both spins which would hold as many carriers.", "Spin–orbit coupling on its heavy atoms can change the masses markedly.", "The moments are held in their order, which a real crystal may have lost at 300 K. Another order, even of nearly the same energy, can halve or double a heavy mass.", "The calculated cell is nearly 2 copies of a smaller one. That folds the bands, so the next band can be the same one, brought from another wavevector.", "These masses can depend strongly on the U, and with the same U two codes differed by a quarter in one of our tests. Real carriers in such a crystal may hop as small polarons, which are left out.", "The remaining notes are on the crystal's structure and ground state.", "In our tests on oxides, the gap in r²SCAN with a U missed measured ones by 0.5 eV on average, and was about as often too wide as too narrow.", "r²SCAN+U can choose the wrong magnetic order, or give one to a crystal that really has none."], "caution": "Some of these results are doubtful; see the notes after them.", "structure": {"cell": {"a": 10.254}, "sites": [["Bi", "1a", 0, 0, 0], ["Bi", "12j", 0.0165, 0.1799, 0.3239], ["Bi", "12j", 0.1849, 0.4857, 0.6733], ["Fe", "1b", 0.5, 0.5, 0.5], ["O", "4e", 0.1854, 0.1854, 0.1854], ["O", "4e", 0.3926, 0.3926, 0.3926], ["O", "4e", 0.6925, 0.6925, 0.6925], ["O", "4e", 0.8875, 0.8875, 0.8875], ["O", "12j", 0.0113, 0.3676, 0.7428], ["O", "12j", 0.1356, 0.2493, 0.4873]], "relaxed_in": "r²SCAN+U (U = 2.5 eV on Fe)", "starting_structure": "a calculated one from the Materials Project"}, "values": {"electron_mass_mₑ": 23, "electron_density_of_states_mass_mₑ": 6.0, "effective_density_of_conduction_states_at_300_K_per_cm3": 3.7e+20, "distance_to_the_next_conduction_band_of_its_spin_eV": 1.34, "distance_to_the_conduction_bottom_of_the_other_spin_eV": 0.0, "hole_mass_mₑ": 10, "hole_density_of_states_mass_mₑ": 5.6, "effective_density_of_valence_states_at_300_K_per_cm3": 3.3e+20, "distance_to_the_next_valence_band_of_its_spin_eV": 0.0, "distance_to_the_valence_top_of_the_other_spin_eV": 0.07}, "ground_state": {"method": "r²SCAN+U", "program": "dft", "energy_above_hull_meV_per_atom": 12, "magnetic_order": "ferromagnetic", "kind_of_order_is_decided_in_this_method": false}, "notes_on_the_results": {"notes": ["The gap of these bands, 1.30 eV, is well under HSE06's, 2.23, but HSE06 can overstate the gaps of such compounds, so either may be the nearer.", "The remaining notes are on the crystal's structure and ground state.", "The magnetic order is undecided, since the lowest states are too close to rank with confidence. The spins lie 10.3 Å or more apart and hardly couple, so they would be paramagnetic at all but the lowest temperatures."], "on_the_method": {"known_error": "We have no test on magnets or on bands as narrow as its electrons' and holes', whose masses depend strongly on the functional and the U, and whose real carriers often hop as small polarons."}}, "run_times": {"this_property": ["r²SCAN+U single point with band energies, 7 runs (66 atoms, 4×4×4 k-mesh, spin-polarised): from 86 s (bands at 2 k-points) to 17 min (bands at 160 k-points) on 16 vCPUs (AMD EPYC), summing to 66 min.", "BoltzTraP2, band interpolation and Boltzmann transport (66 atoms, 19 bands, 35 irreducible k-points): 2 s on 4 vCPUs (Intel Xeon).", "Together these used 18 vCPU-hours."]}}